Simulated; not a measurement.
{"formula": "AgGa(SO4)2", "space_group": "C2/m", "property": "Seebeck coefficient against doping and temperature", "of": {"carriers": "electrons"}, "method": {"name": "Boltzmann equation at a constant relaxation time, on r²SCAN's bands with spin–orbit coupling", "program": "The DFT code and BoltzTraP2 26.3.1", "known_error": "In our only tests with gaps over 1 eV in r²SCAN, on three oxides and TiCoSb, whose gaps reach 2.2 eV, it fell short of all 14 measured coefficients, typically by a third."}, "notes": ["BoltzTraP2 interpolated the bands from 191 k-points that symmetry leaves distinct, and misses further points near the edges by about 1 meV.", "Each mass is that of one parabolic band with as many electrons and the same conductivity or Seebeck coefficient.", "The values without an axis are for grains of all orientations side by side. In so low a symmetry the axes are the conductivity's principal ones, which are found anew at each doping and temperature.", "While one sign of carrier conducts, the coefficient depends on how the relaxation time changes with energy, and not on its length. The second set of values has scattering in proportion to the density of states, which in doped crystals missed measurements by more, nearly always falling short, and sometimes had the wrong sign.", "The highest power factor is sought among the dopings of 10¹⁷ to 10²¹ per cm³ that give the coefficient the carriers' own sign, and leave the Fermi level within 0.5 eV of the gap.", "Doping only moves the Fermi level in the static crystal's bands, which is crude at 10²¹ per cm³. Phonon drag and polarons are left out, and whether the crystal can be so doped or so heated isn't calculated.", "The remaining notes are on the crystal's structure and ground state.", "r²SCAN puts Cu's and Ag's filled d levels too high, so such a compound's gap is typically 0.8 to 1.5 eV too narrow, and can close."], "caution": "Some of these results are doubtful; see the notes after them.", "values": {"net_doping_per_cm3": [1e+18, 1e+19, 1e+20, 1e+21], "seebeck_coefficient_microvolt_per_K": {"300 K": [-401, -210, -67, null], "600 K": [-491, -296, -122, null], "900 K": [-544, -348, -164, null]}, "seebeck_coefficient_with_scattering_by_density_of_states_microvolt_per_K": {"300 K": [-352, -168, -43, null], "600 K": [-443, -249, -86, null], "900 K": [-495, -299, -122, null]}, "seebeck_coefficient_by_axis_microvolt_per_K": {"best conducting": {"300 K": [-401, -210, -67, null], "600 K": [-491, -296, -122, null], "900 K": [-544, -348, -164, null]}, "second": {"300 K": [-401, -210, -67, null], "600 K": [-491, -296, -122, null], "900 K": [-545, -348, -165, null]}, "third": {"300 K": [-401, -210, -67, null], "600 K": [-491, -295, -122, null], "900 K": [-544, -347, -164, null]}}, "conductivity_over_relaxation_time_1e18_per_ohm_m_s": {"300 K": [0.057, 0.57, 5.5, null], "600 K": [0.056, 0.56, 5.4, null], "900 K": [0.055, 0.54, 5.3, null]}, "conductivity_over_relaxation_time_by_axis_1e18_per_ohm_m_s": {"best conducting": {"300 K": [0.065, 0.65, 6.3, null], "600 K": [0.064, 0.64, 6.2, null], "900 K": [0.062, 0.62, 6.1, null]}, "second": {"300 K": [0.057, 0.56, 5.5, null], "600 K": [0.055, 0.55, 5.4, null], "900 K": [0.054, 0.54, 5.3, null]}, "third": {"300 K": [0.05, 0.5, 4.8, null], "600 K": [0.049, 0.48, 4.7, null], "900 K": [0.047, 0.47, 4.6, null]}}, "fermi_level_above_the_conduction_band_bottom_eV": {"300 K": [-0.05, 0.01, 0.15, null], "600 K": [-0.17, -0.04, 0.14, null], "900 K": [-0.3, -0.11, 0.12, null]}, "conductivity_mass_in_electron_masses": {"300 K": [0.49, 0.49, 0.51, null], "600 K": [0.5, 0.51, 0.52, null], "900 K": [0.52, 0.52, 0.53, null]}, "seebeck_mass_in_electron_masses": {"300 K": [0.49, 0.49, 0.49, null], "600 K": [0.49, 0.49, 0.5, null], "900 K": [0.5, 0.5, 0.5, null]}, "highest_power_factor_over_relaxation_time_1e10_W_per_m_K2_s": {"300 K": 2.9, "600 K": 8.1, "900 K": 15}, "doping_at_that_power_factor_per_cm3": {"300 K": 3e+19, "600 K": 9e+19, "900 K": 2e+20}, "seebeck_coefficient_at_that_power_factor_microvolt_per_K": {"300 K": -130, "600 K": -132, "900 K": -135}, "gap_of_these_bands_eV": 3.45}, "structure": {"cell": {"a": 7.945, "b": 5.131, "c": 7.265, "beta": 91.77}, "sites": [["Ag", "2a", 0, 0, 0], ["Ga", "2c", 0, 0, 0.5], ["S", "4i", 0.3608, 0, 0.7129], ["O", "4i", 0.2386, 0, 0.5553], ["O", "4i", 0.2874, 0, 0.8919], ["O", "8j", 0.0291, 0.2645, 0.3056]], "relaxed_in": "r²SCAN", "starting_structure": "a calculated one from the Materials Project"}, "ground_state": {"method": "r²SCAN", "program": "dft", "energy_above_hull_meV_per_atom": 0, "magnetic_order": "none"}, "notes_on_the_results": {"notes": ["The bands have a gap of 3.45 eV, against a gap of 3.51 eV without spin–orbit coupling.", "Within 0.3 eV of their bottom, the conduction bands have minima at Γ (one valley).", "A null Seebeck coefficient at one doping is where the Fermi level would lie over 0.5 eV beyond the gap, which wasn't calculated."]}, "run_times": {"this_property": ["r²SCAN+SOC single point with band energies, 3 runs (12 atoms, 60 k-points): from 7 s (bands at 42 k-points) to 20 s (bands at 107 k-points) on 16 vCPUs (AMD EPYC), summing to 42 s.", "BoltzTraP2, band interpolation and Boltzmann transport (12 atoms, 6 bands, 191 irreducible k-points): 6 s on 4 vCPUs (Intel Xeon).", "BoltzTraP2, band interpolation and search for valleys (12 atoms, 6 bands, 191 irreducible k-points): 3 s on 4 vCPUs (Intel Xeon).", "Together these used 12 vCPU-minutes."]}}